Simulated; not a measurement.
{"formula": "YAl3N4", "space_group": "Cm", "property": "a dopant's or impurity's charge states, levels and formation energy", "of": {"defect": "Fe on Y's site"}, "series": ["Guests on Y's site in YAl3N4 (Cm)", "Fe on Y's site in different crystals"], "results": {"r²SCAN": {"method": {"name": "r²SCAN supercell at one k-point, searched from several starting structures in PBEsol, corrected for its size, and set against HSE06's band edges, with the energies of the states that are stable or nearly so from a larger supercell of 144 atoms", "program": "VASP 6.6.1 for the supercells and the alignment of the band edges, and our DFT code for the host's permittivities, gap in HSE06 and competing phases, with our own scripts for the search, the relaxations and the size correction", "known_error": "As it's run here, against 45 measured levels of 3d metals on a site (19 in Si or Ge), this method was 0.21 eV off on average, or 17% of the gap (101% at worst), and mostly too high, where guessing mid-gap is 24% off. Any that it didn't find in the gap (8) count as at its edge. That missed our pass mark, since it often mistook the change from one guest to another. As it's run here, 30 levels of 3d metals were 0.19 eV from measured ones on average, or 22% of their mean depth, and mostly too high. Any that it didn't find in the gap (1) count as at its edge. The tests of the method as it's run here weren't blind: the calculation, and our rules for which values count, were refined after results on those cases had been seen, though nothing was fitted to them. With earlier builds and no larger supercell, a blind test passed our mark on 28 levels of Ti to Cu, nearly all in tetrahedral semiconductors, whose depths were 0.18 eV from measured ones on average (21% of the mean depth), though both in gaps of over 3.5 eV were 0.8 eV too high. Formation energies were checked only for 8 interstitial 3d metals in Si, and were 0.43 eV (16%) from measured ones on average, and mostly too low.", "formation_energies": "They are VASP's, all lowered by 0.05 eV, which is our DFT code's difference from it on single points at a charge of 0, each with its own elements. That is because VASP's PAW files here are lighter."}, "values": {"host_band_gap_in_HSE06_eV": 3.71, "stable_charges": [2, 1, 0, -1], "transition_levels": [{"charges": "+2/+1", "above_valence_band_eV": 0.48, "below_conduction_band_eV": 3.23}, {"charges": "+1/0", "above_valence_band_eV": 1.12, "below_conduction_band_eV": 2.59}, {"charges": "0/-1", "above_valence_band_eV": 3.23, "below_conduction_band_eV": 0.48}], "formation_energy_with_fermi_level_at_valence_band_top_eV": {"+3": -2.59, "+2": -2.61, "+1": -2.13, "0": -1.01, "-1": 2.21, "-2": 6.71}, "formation_energy_with_fermi_level_in_mid_gap_eV": -1.01, "growth_for_these_energies": {"favours_the_defect": "most", "chemical_potentials_from_elements_at_0_K_eV": {"Fe": 0.0, "Y": -2.89}, "in_equilibrium_with": ["the phases into which the crystal would decompose, in its place", "elemental Fe", "N₂ gas at 1000 K and 1 bar", "solid YN from the Materials Project"]}, "unpaired_electrons": {"+2": 3, "+1": 4, "0": 5, "-1": 4}, "capture_of_a_carrier": {"charge_before": 1, "captures": "electron", "zero_phonon_line_eV": 2.59, "relaxation_energy_eV": 0.62, "mean_phonon_energy_meV": 86, "huang_rhys_factor": 7.3, "classical_barrier_to_nonradiative_capture_eV": 1.56, "emission_peak_if_radiative_eV": 1.97, "emission_width_at_300_K_eV": 0.56}}, "bader_charges": {"method": "Bader's partition of r²SCAN's density in our DFT code, on VASP's structures and spins, in units of e. They are usually much smaller than formal charges.", "by_the_cell's_charge": {"+2": {"guest": 1.5, "atom_that_it_replaces": 1.93, "nearest_neighbours": [{"element": "N", "count": 4, "mean_charge": -1.87, "in_the_perfect_crystal": -2.27}]}, "+1": {"guest": 1.49, "atom_that_it_replaces": 1.93, "nearest_neighbours": [{"element": "N", "count": 4, "mean_charge": -2.02, "in_the_perfect_crystal": -2.27}]}, "0": {"guest": 1.47, "atom_that_it_replaces": 1.93, "nearest_neighbours": [{"element": "N", "count": 4, "mean_charge": -2.17, "in_the_perfect_crystal": -2.27}]}, "−1": {"guest": 1.14, "atom_that_it_replaces": 1.93, "nearest_neighbours": [{"element": "N", "count": 4, "mean_charge": -2.25, "in_the_perfect_crystal": -2.27}]}}}, "second_code": {"method": "Our DFT code repeated the stable states in r²SCAN as single points on VASP's structures and spins, with its own PAW files and its own energies of the elements. It then searched each for a lower electronic state, with the spin free and the atoms held. The structures, the band edges, any change in a larger supercell and any hydrogen-like estimate are taken from the first calculation, so those aren't checked.", "levels_above_valence_band": {"(+2/+1)": {"VASP_eV": 0.48, "dft_eV": 0.53, "difference_as_percent_of_the_gap": 1.4}, "(+1/0)": {"VASP_eV": 1.12, "dft_eV": 1.16, "difference_as_percent_of_the_gap": 1.2}, "(0/−1)": {"VASP_eV": 3.23, "dft_eV": 3.25, "difference_as_percent_of_the_gap": 0.6}}, "formation_energy_from_the_elements_in_mid_gap": {"VASP_eV": 1.93, "dft_eV": 1.88, "difference_as_percent": -2.8}, "search_by_charge": {"+2": "It found no state more than 0.05 eV lower.", "+1": "It found no state more than 0.05 eV lower.", "0": "It found no state more than 0.05 eV lower.", "−1": "It found no state more than 0.05 eV lower."}}}, "HSE06": {"method": {"name": "HSE06 supercell at one k-point, with the atoms relaxed from where r²SCAN left them after a search in PBEsol, and also from where the other hybrid did, and corrected for its size, with r²SCAN's changes of energy in a larger supercell of 144 atoms", "program": "Our DFT code, after the semilocal runs in VASP 6.6.1, with our own scripts for the search, the relaxations and the size correction", "known_error": "As it's run here, against 45 measured levels of 3d metals on a site (19 in Si or Ge), this method was 0.18 eV off on average, or 16% of the gap (101% at worst), where guessing mid-gap is 24% off. Any that it didn't find in the gap (7) count as at its edge. That missed our pass mark, since it often mistook the change from one guest to another. As it's run here, 30 levels of 3d metals were 0.18 eV from measured ones on average, or 21% of their mean depth. Any that it didn't find in the gap (5) count as at its edge. The tests of the method as it's run here weren't blind: the calculation, and our rules for which values count, were refined after results on those cases had been seen, though nothing was fitted to them."}, "values": {"host_band_gap_eV": 3.73, "stable_charges": [1, 0, -1], "transition_levels": [{"charges": "+1/0", "above_valence_band_eV": 0.67, "below_conduction_band_eV": 3.06}, {"charges": "0/-1", "above_valence_band_eV": 2.91, "below_conduction_band_eV": 0.82}], "capture_of_a_carrier": {"charge_before": -1, "captures": "hole", "zero_phonon_line_eV": 2.91, "relaxation_energy_eV": 0.66, "mean_phonon_energy_meV": 82, "huang_rhys_factor": 8.0, "classical_barrier_to_nonradiative_capture_eV": 1.93, "emission_peak_if_radiative_eV": 2.25, "emission_width_at_300_K_eV": 0.57}}}, "DD-RSH-CAM": {"method": {"name": "DD-RSH-CAM supercell at one k-point, with the atoms relaxed from where r²SCAN left them after a search in PBEsol, and also from where the other hybrid did, and corrected for its size, with r²SCAN's changes of energy in a larger supercell of 144 atoms", "program": "Our DFT code, after the semilocal runs in VASP 6.6.1, with our own scripts for the search, the relaxations and the size correction", "known_error": "As it's run here, against 42 measured levels of 3d metals on a site (19 in Si or Ge), this method was 0.23 eV off on average, or 19% of the gap (89% at worst), where guessing mid-gap is 24% off. Any that it didn't find in the gap (7) count as at its edge. That missed our pass mark, since it often mistook the change from one guest to another. It gave no value for 3 more. As it's run here, 27 levels of 3d metals were 0.44 eV from measured ones on average, or 51% of their mean depth. We count that as a miss. Any that it didn't find in the gap (7) count as at its edge. It gave no value for 3 more, which may be the harder ones. The tests of the method as it's run here weren't blind: the calculation, and our rules for which values count, were refined after results on those cases had been seen, though nothing was fitted to them."}, "values": {"host_band_gap_eV": 4.26, "stable_charges": null, "transition_levels": [{"charges": "+1/0", "above_valence_band_eV": 0.79, "below_conduction_band_eV": 3.47}, {"charges": "0/-1", "above_valence_band_eV": 3.64, "below_conduction_band_eV": 0.62}], "capture_of_a_carrier": {"charge_before": 1, "captures": "electron", "zero_phonon_line_eV": 3.47, "relaxation_energy_eV": 0.69, "mean_phonon_energy_meV": 71, "huang_rhys_factor": 9.6, "classical_barrier_to_nonradiative_capture_eV": 2.81, "emission_peak_if_radiative_eV": 2.78, "emission_width_at_300_K_eV": 0.56}}}}, "agreement": "The functionals r²SCAN and HSE06 agree that this defect can turn positive (a donor level) or negative (an acceptor level), but not on its charges: in r²SCAN it is stable at a charge of +2, +1, 0 and −1; in HSE06 at +1, 0 and −1. A level counts here however deep it is, and needn't dope the crystal. The defect has no settled list of charges in DD-RSH-CAM. Of the levels that can be compared, (+1/0) differs most: r²SCAN, HSE06 and DD-RSH-CAM put it 30%, 18% and 19% of the way up their gaps, and differ by 12% of the gap. These results aren't independent: the hybrids start from r²SCAN's structures and spins, or from each other's, and try no other charge, and r²SCAN takes HSE06's band edges.", "formation_energy_from_the_elements_in_mid_gap": {"about": "The guest comes from its element at 0 K, and any atom that it replaces returns to its own, so no compound limits their chemical potentials. The Fermi level is in the middle of HSE06's gap, and each method has its own lowest charge there. The elements have r²SCAN's structures and magnetic orders in each method, but for weak moments and moves worth under 0.05 eV, and any change that r²SCAN found in a larger supercell is added in each. Unless it's noted otherwise, the r²SCAN and rev-vdW-DF2 values are VASP's, shifted by our DFT code's difference from it on single points in r²SCAN. The HSE06 value comes from the same code and supercells as its levels, with no dispersion forces. The rev-vdW-DF2 value comes from single points in VASP on r²SCAN's structures and spins, at each charge within 0.5 eV of the lowest in r²SCAN. HSE06's and rev-vdW-DF2's formation energies haven't been checked against measurements. HSE06's value rests on elemental Fe and Y, and a hybrid is poorly suited to a magnetic metal.", "r²SCAN": {"program": "VASP, shifted towards our DFT code", "charge": 0, "energy_eV": 1.88}, "HSE06": {"program": "our DFT code", "charge": 0, "energy_eV": 1.44, "by_charge_with_fermi_level_at_valence_band_top_eV": {"+1": 0.77, "0": 1.44, "−1": 4.35}}, "rev-vdW-DF2": {"program": "VASP, shifted towards our DFT code", "charge": 0, "energy_eV": 2.23}, "agreement": {"on_the_sign": "they agree", "spread_eV": 0.79, "spread_as_percent_of_the_mean_size": 43}}, "explaining_quantities": {"about": "These are for the first supercell, and the charges that came out stable, except those whose energy is only an estimate. Each functional relaxes from the last one's structure, and stops once it's predicted to gain under 8 meV more (16 in r²SCAN, after its first step), so distances may be a few hundredths of an Å off its own minimum, or still the last one's. One k-point can split bonds that should be equal, by as much as 6% for a soft centre in a narrow gap, and so a splitting of that size doesn't show a real distortion. A guest's move off its site may be false too. Orbitals are Kohn–Sham ones at the supercell's one k-point, which misses the band edges, and count from that functional's own valence-band top with no correction for the cell's charge, so they aren't transition levels. The nearest atoms needn't all be bonded.", "host_band_edges_on_r²SCAN's_structure_with_the_mean_potentials_aligned": {"r²SCAN": {"valence_band_top_eV": 0.0, "conduction_band_bottom_eV": 2.99}, "HSE06": {"valence_band_top_eV": -0.67, "conduction_band_bottom_eV": 3.04}}, "host_static_permittivity_in_r²SCAN_principal_values": [9.7, 9.8, 11.6], "r²SCAN": {"moments_and_shares": "within VASP's atomic spheres", "nearest_atoms_of_the_replaced_atom_Å": {"N": [2.13, 2.13, 2.2, 2.21]}, "by_charge": {"+2": {"nearest_atoms_Å": {"N": [1.8, 1.8, 1.89, 1.9]}, "guest_off_its_site_Å": 0.03, "largest_move_of_a_host_atom_Å": 0.36, "the_cell's_moment_μB": 3, "moment_on_the_guest_μB": 2.65, "highest_filled_orbital": {"eV": -0.04, "percent_on_the_guest": 28}, "lowest_empty_orbital": {"eV": 0.5, "percent_on_the_guest": 42}}, "+1": {"nearest_atoms_Å": {"N": [1.83, 1.83, 1.98, 1.98]}, "guest_off_its_site_Å": 0.03, "largest_move_of_a_host_atom_Å": 0.32, "the_cell's_moment_μB": 4, "moment_on_the_guest_μB": 3.31, "highest_filled_orbital": {"eV": 0.2, "percent_on_the_guest": 31}, "lowest_empty_orbital": {"eV": 0.78, "percent_on_the_guest": 37}}, "0": {"no_atom_moved_in_this_functional": true, "nearest_atoms_Å": {"N": [1.92, 1.92, 2.01, 2.01]}, "guest_off_its_site_Å": 0.05, "largest_move_of_a_host_atom_Å": 0.23, "the_cell's_moment_μB": 5, "moment_on_the_guest_μB": 3.84, "highest_filled_orbital": {"eV": 0.54, "percent_on_the_guest": 30}, "lowest_empty_orbital": {"eV": 2.45, "percent_on_the_guest": 91}}, "-1": {"nearest_atoms_Å": {"N": [1.99, 1.99, 2.07, 2.1]}, "guest_off_its_site_Å": 0.06, "largest_move_of_a_host_atom_Å": 0.16, "the_cell's_moment_μB": 4, "moment_on_the_guest_μB": 3.36, "highest_filled_orbital": {"eV": 2.69, "percent_on_the_guest": 92}, "lowest_empty_orbital": {"eV": 3.64, "percent_on_the_guest": 82}}}}, "HSE06": {"moments_and_shares": "Hirshfeld's and Voronoi's, in our DFT code", "nearest_atoms_of_the_replaced_atom_Å": {"N": [2.12, 2.12, 2.19, 2.21]}, "by_charge": {"+1": {"nearest_atoms_Å": {"N": [1.83, 1.83, 1.98, 1.98]}, "guest_off_its_site_Å": 0.04, "largest_move_of_a_host_atom_Å": 0.32, "the_cell's_moment_μB": 4, "moment_on_the_guest_μB": 3.58, "highest_filled_orbital": {"eV": 0.0, "percent_on_the_guest": 8}, "lowest_empty_orbital": {"eV": 1.5, "percent_on_the_guest": 21}}, "0": {"nearest_atoms_Å": {"N": [1.92, 1.92, 2.01, 2.01]}, "guest_off_its_site_Å": 0.04, "largest_move_of_a_host_atom_Å": 0.21, "the_cell's_moment_μB": 5, "moment_on_the_guest_μB": 3.99, "highest_filled_orbital": {"eV": 0.26, "percent_on_the_guest": 14}, "lowest_empty_orbital": {"eV": 3.88, "percent_on_the_guest": 60}}, "-1": {"nearest_atoms_Å": {"N": [2.0, 2.0, 2.08, 2.1]}, "guest_off_its_site_Å": 0.06, "largest_move_of_a_host_atom_Å": 0.14, "the_cell's_moment_μB": 4, "moment_on_the_guest_μB": 3.48, "highest_filled_orbital": {"eV": 1.8, "percent_on_the_guest": 82}, "lowest_empty_orbital": {"eV": 4.62, "percent_on_the_guest": 1}}}}, "DD-RSH-CAM": {"moments_and_shares": "Hirshfeld's and Voronoi's, in our DFT code", "nearest_atoms_of_the_replaced_atom_Å": {"N": [2.12, 2.12, 2.19, 2.21]}, "by_charge": {"+3": {"is_settled": false, "nearest_atoms_Å": {"N": [1.88, 1.88, 1.95, 2.02]}, "guest_off_its_site_Å": 0.1, "largest_move_of_a_host_atom_Å": 0.32, "the_cell's_moment_μB": 2, "moment_on_the_guest_μB": 4.09, "highest_filled_orbital": {"eV": -0.09, "percent_on_the_guest": 0}, "lowest_empty_orbital": {"eV": 1.77, "percent_on_the_guest": 6}}, "+1": {"is_settled": false, "nearest_atoms_Å": {"N": [1.91, 1.91, 1.96, 1.97]}, "guest_off_its_site_Å": 0.11, "largest_move_of_a_host_atom_Å": 0.31, "the_cell's_moment_μB": 4, "moment_on_the_guest_μB": 4.17, "highest_filled_orbital": {"eV": -0.06, "percent_on_the_guest": 1}, "lowest_empty_orbital": {"eV": 2.05, "percent_on_the_guest": 6}}, "0": {"is_settled": false, "nearest_atoms_Å": {"N": [1.93, 1.93, 2.02, 2.02]}, "guest_off_its_site_Å": 0.03, "largest_move_of_a_host_atom_Å": 0.2, "the_cell's_moment_μB": 5, "moment_on_the_guest_μB": 4.27, "highest_filled_orbital": {"eV": 0.03, "percent_on_the_guest": 4}, "lowest_empty_orbital": {"eV": 5.17, "percent_on_the_guest": 14}}, "-1": {"is_settled": false, "nearest_atoms_Å": {"N": [2.02, 2.02, 2.1, 2.1]}, "guest_off_its_site_Å": 0.05, "largest_move_of_a_host_atom_Å": 0.13, "the_cell's_moment_μB": 4, "moment_on_the_guest_μB": 3.65, "highest_filled_orbital": {"eV": 1.23, "percent_on_the_guest": 79}, "lowest_empty_orbital": {"eV": 5.24, "percent_on_the_guest": 1}}}}}, "structure": {"host": {"relaxed_in": "r²SCAN", "relaxed_by": "our DFT code", "cell": {"a": 11.845, "b": 3.271, "c": 5.736, "beta": 118.34}, "sites": [["Y", "2a", 0, 0, 0], ["Al", "2a", 0.2359, 0, 0.8852], ["Al", "2a", 0.4979, 0, 0.4855], ["Al", "2a", 0.7508, 0, 0.414], ["N", "2a", 0.053, 0, 0.6809], ["N", "2a", 0.3036, 0, 0.2896], ["N", "2a", 0.5731, 0, 0.2669], ["N", "2a", 0.7878, 0, 0.784]], "starting_structure": "an ordered model of a disordered alloy, made by putting other elements into a structure from the Materials Project or the Crystallography Open Database and relaxing it with the learned potential PET-OMat"}, "defect_in_r²SCAN": {"supercell_vectors_Å": [[0.0, -9.812, 0.0], [9.133, 0.0, 5.029], [-8.634, -4.906, 5.067]], "the_16_nearest_atoms_from_the_guest_by_charge_Å": {"+2": [["N", 0.12, -1.31, 1.23], ["N", 0.12, 1.32, 1.23], ["N", -1.63, 0.0, -0.96], ["N", 1.29, 0.0, -1.39], ["Al", 3.11, 0.0, -0.46], ["Y", 0.04, -3.19, 0.04], ["Y", 0.04, 3.19, 0.04], ["Al", -1.24, 0.0, -2.95], ["Al", -1.38, -1.56, 2.45], ["Al", -1.38, 1.56, 2.45], ["Al", 1.9, -1.56, 2.09], ["Al", 1.9, 1.56, 2.09], ["Al", -2.75, -1.68, -0.49], ["Al", -2.75, 1.68, -0.49], ["N", 2.92, 0.0, 1.53], ["Al", 1.32, 1.67, -2.56]], "+1": [["N", 0.16, -1.34, 1.24], ["N", 0.15, 1.35, 1.23], ["N", 1.37, -0.01, -1.43], ["N", -1.72, 0.01, -0.99], ["Al", 3.1, 0.0, -0.52], ["Al", -1.35, -1.56, 2.42], ["Y", 0.05, -3.18, 0.01], ["Al", -1.35, 1.57, 2.42], ["Y", 0.05, 3.19, 0.01], ["Al", -1.27, 0.0, -2.93], ["Al", 1.91, -1.56, 2.07], ["Al", 1.91, 1.56, 2.07], ["Al", -2.74, -1.63, -0.53], ["Al", -2.74, 1.64, -0.53], ["N", 2.92, 0.0, 1.5], ["Al", 1.36, 1.63, -2.56]], "0": [["N", 0.17, -1.43, 1.26], ["N", 0.17, 1.43, 1.26], ["N", -1.75, 0.0, -0.98], ["N", 1.4, 0.0, -1.44], ["Al", 3.09, 0.0, -0.49], ["Al", -1.27, 0.0, -2.89], ["Al", -1.3, 1.58, 2.44], ["Al", -1.3, -1.59, 2.44], ["Y", 0.05, -3.19, 0.03], ["Y", 0.05, 3.19, 0.02], ["Al", 1.87, -1.57, 2.08], ["Al", 1.87, 1.58, 2.08], ["Al", -2.73, 1.63, -0.51], ["Al", -2.73, -1.62, -0.51], ["N", 2.91, 0.0, 1.53], ["Al", 1.38, 1.62, -2.53]], "-1": [["N", 0.19, -1.48, 1.32], ["N", 0.19, 1.48, 1.31], ["N", -1.79, 0.0, -1.04], ["N", 1.45, 0.0, -1.51], ["Al", 3.09, 0.0, -0.52], ["Al", -1.27, 0.0, -2.89], ["Y", 0.07, -3.17, 0.03], ["Al", -1.26, -1.58, 2.44], ["Y", 0.07, 3.17, 0.03], ["Al", -1.26, 1.59, 2.44], ["Al", -2.7, -1.61, -0.53], ["Al", -2.7, 1.61, -0.53], ["Al", 1.88, -1.57, 2.08], ["Al", 1.88, 1.57, 2.08], ["N", 2.93, 0.0, 1.52], ["Al", 1.41, 1.61, -2.54]]}}}, "notes": {"on all the methods": ["Charges from +3 to −3 were calculated, in a supercell of 72 atoms whose images lie 9.8 Å apart. There, at one mean-value k-point, away from Γ, VASP relaxed 77 defect structures with PBEsol, and then, with r²SCAN, the best at each charge that the defect held. A relaxation stops, often at its first step in the second functional, once it is predicted to gain under 4 meV more in the first or 8 meV in the second (16 after its first step), and that gain is counted. One that runs out of steps may have up to 50 meV left. The size correction (after Kumagai and Oba) uses a static permittivity of 9.7 to 11.6 by axis. Of the structures in PBEsol, 20 began from random distortions, at charges of +3, +2, +1, 0 and −1. Where PBEsol left other forms near the best there, the lowest few were relaxed in r²SCAN too. Last, five in PBEsol began from the best structure of a nearby charge. That stage found no clearly lower state that is counted.", "Only the nearest neighbours are listed, so longer bonds may be left out.", "Every value leaves out spin–orbit coupling, which in r²SCAN hardly changes the host's gap.", "The host was relaxed with its symmetry kept. On a coarser k-mesh that both codes took, VASP's gap with the supercell's PAW files differs from our DFT code's in HSE06 by −0.021 eV (−0.6%), and in DD-RSH-CAM by −0.032 eV (−0.8%).", "DD-RSH-CAM's share of exact exchange comes from the electronic permittivity in r²SCAN, and wasn't made self-consistent. Fitted to the screening in the random-phase approximation on r²SCAN's bands, its inverse range is 1.39 Å⁻¹.", "The search can still miss a lower structure. In 91 settled defects of a random sample, twelve further random starting structures at each charge that they held lowered the least energy at some Fermi level by over 0.1 eV in 11, in r²SCAN's first supercell. The median of those falls was 0.4 eV (17% of the gap), and the largest 1.9 eV. Counting unstable charges too, 27 of 424 states fell by over 0.1 eV. This record's values include no such further random structures.", "To scale any error here, 0.1 eV is 2.7% of this crystal's gap in HSE06. The tests and other runs of ours that the methods' notes cite mostly used earlier builds of the programs."], "on r²SCAN": ["Its formation energy is below zero at every Fermi level, so either the crystal takes up this defect in bulk, or a competing phase that would limit it isn't listed.", "Aligned by the mean electrostatic potential, HSE06's valence-band top lies 0.67 eV below r²SCAN's, and its conduction-band bottom 0.05 eV above r²SCAN's, whose gap is 2.99 eV with the supercell's settings. Unless it is said below, a deep level stays put while those edges move, so its depth changes by that edge's shift.", "With r²SCAN, VASP also relaxed the states that are stable or nearly so in a larger supercell, of 144 atoms whose images lie 12.4 Å apart, and corrected them likewise. That changed their energies by −0.07 eV at +3, −0.05 eV at +2, −0.08 eV at +1, −0.06 eV at 0 and −0.11 eV at −1. The results include those changes, while the structures and the relaxation that follows a capture are the first cell's. Any other charge takes the change of the nearest one that was repeated. Counting from the valence-band top, the first cell alone gave (+2/+1) at 0.50 eV; (+1/0) at 1.11 eV; (0/−1) at 3.28 eV.", "At a charge of −1, with four unpaired electrons and 91% of the atoms' spin on one Fe, it has 4 N at 1.99 to 2.10 Å, where Y had 4 N at 2.12 to 2.21 Å. At a charge of 0, with five unpaired electrons and 84% of the atoms' spin on one Fe, it has 4 N at 1.92 to 2.01 Å, where Y had 4 N at 2.12 to 2.21 Å. At a charge of +1, with four unpaired electrons and 88% of the atoms' spin on one Fe, it has 4 N at 1.83 to 1.98 Å, where Y had 4 N at 2.12 to 2.21 Å. At a charge of +2, with three unpaired electrons and 90% of the atoms' spin on one Fe, it has 4 N at 1.80 to 1.90 Å, where Y had 4 N at 2.12 to 2.21 Å.", "These energies put the crystal 276 meV per atom above its competing phases of other formulas, so it is taken as level with them, which narrows the chemical potentials' range or fixes them.", "At a charge of +1 the defect can capture an electron from the conduction-band bottom, which frees 2.59 eV. The atoms then move, by 1.0 amu^½ Å in mass-weighted distance, and give 0.62 eV to phonons, so the emission peaks at 1.97 eV. Of that relaxation, 0.20 eV is the correction for the cell's size, mostly for the ions' polarisation beyond it. The motion and its forces are only those within the cell. By the forces that set off that motion, the phonons' mean energy is 86 meV, and so the Huang–Rhys factor is 7.3. That makes the band 0.54 eV wide at half its height in the cold, and 0.56 eV at 300 K. The two states' parabolas cross 1.6 eV up, which is the classical barrier to capture without light. Any error in HSE06's gap passes into these energies. Stiff modes rule the phonons' mean energy, so the Huang–Rhys factor is a lower bound. This isn't the light of a transition within Fe's own d or f shells, which wasn't calculated. In our tests of an earlier version of this method in GaN, emission peaks were 0.15 to 0.9 eV too low, or 4 to 26% of its gap.", "Where Fe has a partly filled d or f shell, its levels are less sure, since r²SCAN misplaces such a shell.", "With the Fermi level at the valence-band top, the formation energy is 11.60 eV at a charge of −3. By these runs that charge is never stable, and in a larger cell the defect may not keep it.", "N₂ is taken as no richer than at 1000 K and 1 bar, and all else is at 0 K. With the Fermi level less than 2.13 eV above the valence-band top, or less than 1.50 eV below the conduction-band bottom, its energy is below zero, so it would form until it had pushed the Fermi level back. No growth is in equilibrium with so unstable a crystal. ", "At a charge of +3, where it isn't stable, the last carriers may be the band's own, which only so small a cell holds near the defect. The level (+2/+1) lies inside r²SCAN's own valence band, and would leave the gap if it moved with that edge to HSE06's. HSE06 often makes so wide a gap too narrow, by a few tenths of an eV or, in the widest, by over 2 eV, so levels may lie further from one edge or both than is given, and one just inside the true gap may be missed. The edges' error also passes into the formation energies of charged states, and of those with a shallow or localised carrier.", "The chemical potentials rest on energies at 0 K in r²SCAN, by our DFT code, of the elements, the host and any competing phases, each relaxed within its symmetry and searched for lower magnetic states in small cells. Those phases were picked from lists of known and predicted crystals by earlier calculations and learned potentials' estimates, so one may have been missed. Unmeasured cells that seem to be only the host with a little of the guest weren't counted."], "on HSE06": ["Our DFT code then relaxed the perfect cell and ten of the defect's structures in HSE06, on the same lattice. The perfect cell's atoms moved by up to 0.01 Å, which gained 0.02 eV, and the defect's structures were given the same moves beforehand. The valence-band top and the gap of 3.73 eV are HSE06's by our DFT code for the crystal's own cell, whose atoms were relaxed likewise, but on a k-mesh and with its symmetry kept. That widened the gap by 0.02 eV.", "At each structure's end our DFT code searched for a lower electronic state, with the net spin free. The atoms were held in that search, so it can miss a state that is lower only once they have moved. For the states that count it found none more than 0.03 eV lower.", "At a charge of +3 the defect was also relaxed from the structure and spin that it has in DD-RSH-CAM, which gave the state that counts, whose gain on relaxing is from there. At a charge of +2 the defect was also relaxed from the structure and spin that it has in DD-RSH-CAM, which gave no clearly lower state that it holds tightly.", "With r²SCAN, VASP also relaxed the states that are stable or nearly so in a larger supercell, of 144 atoms whose images lie 12.4 Å apart, and corrected them likewise. That changed their energies by −0.07 eV at +3, −0.05 eV at +2, −0.08 eV at +1, −0.06 eV at 0 and −0.11 eV at −1. HSE06 wasn't run in that cell, and its energies at those charges are given the same changes. Any other charge takes the change of the nearest one that was repeated.", "As the Fermi level rises through the gap, the defect's charge goes from +1 to 0, then −1. (+1/0) lies 0.67 eV above the valence-band top and 3.06 eV below the conduction-band bottom. (0/−1) lies 2.91 eV above the valence-band top and 0.82 eV below the conduction-band bottom.", "Counting from the valence-band top, the study from r²SCAN's energies, in HSE06's gap of 3.71 eV on r²SCAN's structure, has (+2/+1) at 0.48 eV; (+1/0) at 1.12 eV; (0/−1) at 3.23 eV.", "At a charge of −1, with four unpaired electrons and 87% of the atoms' spin on one Fe, it has 4 N at 2.00 to 2.10 Å, where Y had 4 N at 2.12 to 2.21 Å. At a charge of 0, with five unpaired electrons and 80% of the atoms' spin on one Fe, it has 4 N at 1.92 to 2.01 Å, where Y had 4 N at 2.12 to 2.21 Å. At a charge of +1, with four unpaired electrons and 84% of the atoms' spin on one Fe, it has 4 N at 1.83 to 1.98 Å, where Y had 4 N at 2.12 to 2.21 Å.", "The defect's own relaxation in HSE06 gained 0.30 eV at +3, 0.01 eV at +2, 0.01 eV at +1, 0.01 eV at 0, 0.01 eV at −1, 0.02 eV at −2 and 0.02 eV at −3.", "At a charge of −1 the defect can capture a hole from the valence-band top, which frees 2.91 eV. The atoms then move, by 0.9 amu^½ Å in mass-weighted distance, and give 0.66 eV to phonons, so the emission peaks at 2.25 eV. Of that relaxation, 0.22 eV is the correction for the cell's size, mostly for the ions' polarisation beyond it. The motion and its forces are only those within the cell. By the forces that set off that motion, the phonons' mean energy is 82 meV, and so the Huang–Rhys factor is 8.0. That makes the band 0.55 eV wide at half its height in the cold, and 0.57 eV at 300 K. The two states' parabolas cross 1.9 eV up, which is the classical barrier to capture without light. Any error in HSE06's gap passes into these energies. Stiff modes rule the phonons' mean energy, so the Huang–Rhys factor is a lower bound. This isn't the light of a transition within Fe's own d or f shells, which wasn't calculated. This hybrid's light, as it's calculated here, wasn't checked against measurement.", "Where Fe has a partly filled d or f shell, its levels are less sure, since its starting structures and spins come from semilocal functionals, and a hybrid too can misplace such a shell.", "HSE06 often makes so wide a gap too narrow, by a few tenths of an eV or, in the widest, by over 2 eV, so levels may lie further from one edge or both than is given, and one just inside the true gap may be missed."], "on DD-RSH-CAM": ["Our DFT code then relaxed the perfect cell and nine of the defect's structures in DD-RSH-CAM, on the same lattice. The perfect cell's atoms moved by up to 0.01 Å, which gained 0.03 eV, and the defect's structures were given the same moves beforehand. The valence-band top and the gap of 4.26 eV are DD-RSH-CAM's by our DFT code for the crystal's own cell, whose atoms were relaxed likewise, but on a k-mesh and with its symmetry kept. That widened the gap by 0.04 eV. DD-RSH-CAM's share of exact exchange falls from 100% at short range to 20% at long range, which is the inverse of the crystal's electronic permittivity, and is half way between at 0.3 Å.", "At a charge of +3 the last holes include some on the host's atoms, up to 4.8 Å from the guest. Their level of 0.06 eV is hardly deeper, if at all, than that of a hole in the perfect crystal, which we estimate at 0.55 eV. So that charge isn't counted. Whether a charge more positive than +1 is stable isn't known.", "At each structure's end our DFT code searched for a lower electronic state, with the net spin free. The atoms were held in that search, so it can miss a state that is lower only once they have moved. For the states that count it found none more than 0.03 eV lower.", "At a charge of +2 the defect was also relaxed from the structure and spin that it has in HSE06, which gave no clearly lower state that it holds tightly.", "With r²SCAN, VASP also relaxed the states that are stable or nearly so in a larger supercell, of 144 atoms whose images lie 12.4 Å apart, and corrected them likewise. That changed their energies by −0.07 eV at +3, −0.05 eV at +2, −0.08 eV at +1, −0.06 eV at 0 and −0.11 eV at −1. DD-RSH-CAM wasn't run in that cell, and its energies at those charges are given the same changes. Any other charge takes the change of the nearest one that was repeated.", "As the Fermi level rises through the gap, the defect's charge seems to go from +3 to +1, then 0, then −1. (+3/+1) isn't settled, and came out 0.06 eV above the valence-band top and 4.20 eV below the conduction-band bottom. It takes more than one electron at once, but there the charge +2 lies 0.09 eV higher, so near that a negative U isn't shown. (+1/0) lies 0.79 eV above the valence-band top and 3.47 eV below the conduction-band bottom. (0/−1) lies 3.64 eV above the valence-band top and 0.62 eV below the conduction-band bottom.", "Counting from the valence-band top, the study from r²SCAN's energies, in HSE06's gap of 3.7 eV, has (+2/+1) at 0.48 eV; (+1/0) at 1.12 eV; (0/−1) at 3.23 eV. That puts (+2/+1) 3.23 eV, (+1/0) 2.59 eV and (0/−1) 0.48 eV below HSE06's conduction-band bottom.", "At a charge of −1, with four unpaired electrons and 91% of the atoms' spin on one Fe, it has 4 N at 2.02 to 2.10 Å, where Y had 4 N at 2.12 to 2.21 Å. At a charge of 0, with five unpaired electrons and 85% of the atoms' spin on one Fe, it has 4 N at 1.93 to 2.02 Å, where Y had 4 N at 2.12 to 2.21 Å. At a charge of +1, with four unpaired electrons and 81% of the atoms' spin on one Fe, it has 4 N at 1.91 to 1.97 Å, where Y had 4 N at 2.12 to 2.21 Å. At a charge of +3, with two unpaired electrons and 62% of the atoms' spin on one Fe, it has 4 N at 1.88 to 2.02 Å, where Y had 4 N at 2.12 to 2.21 Å.", "The defect's own relaxation in DD-RSH-CAM gained 1.10 eV at +3, 0.32 eV at +2, 0.14 eV at +1, 0.03 eV at 0, 0.05 eV at −1, 0.09 eV at −2 and 0.14 eV at −3.", "At a charge of +1 the defect can capture an electron from the conduction-band bottom, which frees 3.47 eV. The atoms then move, by 1.7 amu^½ Å in mass-weighted distance, and give 0.69 eV to phonons, so the emission peaks at 2.78 eV. Of that relaxation, 0.21 eV is the correction for the cell's size, mostly for the ions' polarisation beyond it. The motion and its forces are only those within the cell. By the forces that set off that motion, the phonons' mean energy is 71 meV, and so the Huang–Rhys factor is 9.6. That makes the band 0.52 eV wide at half its height in the cold, and 0.56 eV at 300 K. The two states' parabolas cross 2.8 eV up, which is the classical barrier to capture without light. Any error in DD-RSH-CAM's gap passes into these energies. Stiff modes rule the phonons' mean energy, so the Huang–Rhys factor is a lower bound. This isn't the light of a transition within Fe's own d or f shells, which wasn't calculated. This hybrid's light, as it's calculated here, wasn't checked against measurement.", "Where Fe has a partly filled d or f shell, its levels are less sure, since its starting structures and spins come from semilocal functionals, and a hybrid too can misplace such a shell. That near the valence-band top, and at so high a charge, (+3/+1) may not lie in the gap at all, given the error of the correction for the cell's size.", "The search can miss holes that are trapped on separate anions, and the hybrid was given a further start for them only where its notes say so, on one choice of atoms. So a state with several holes may lie lower than any here, by some tenths of an eV or more, which would move or add levels on the valence band's side."]}, "run_times": ["HSE06 single point, with a search for lower states, in our DFT code, 2 runs (72 atoms): 175 to 388 s each on 8 vCPUs (AMD EPYC, Intel Xeon).", "HSE06 relaxation, with a search for lower states, in our DFT code, 11 runs (72 atoms): 117 to 2,096 s each on 8 vCPUs (AMD EPYC, Intel Xeon).", "HSE06 band edges of the host in our DFT code (8 atoms): 15 s on 16 vCPUs (AMD EPYC).", "HSE06 relaxation of the host's own cell in our DFT code (8 atoms): 34 s on 8 vCPUs (AMD EPYC).", "HSE06 band edges of the host in our DFT code (8 atoms): 35 s on 8 vCPUs (Intel Xeon).", "DD-RSH-CAM single point, with a search for lower states, in our DFT code, 2 runs (72 atoms): 261 to 340 s each on 8 vCPUs (AMD EPYC).", "DD-RSH-CAM relaxation, with a search for lower states, in our DFT code, 11 runs (72 atoms): 179 to 5,561 s each on 8 vCPUs (AMD EPYC, Intel Xeon).", "DD-RSH-CAM band edges of the host in our DFT code (8 atoms): 25 s on 16 vCPUs (AMD EPYC).", "DD-RSH-CAM relaxation of the host's own cell in our DFT code (8 atoms): 42 s on 8 vCPUs (AMD EPYC).", "DD-RSH-CAM band edges of the host in our DFT code (8 atoms): 39 s on 8 vCPUs (AMD EPYC).", "HSE06 single point of a reference in our DFT code, 2 runs (1 to 2 atoms): 66 to 76 s each on 8 vCPUs (AMD EPYC, Intel Xeon).", "r²SCAN single point, with a search for lower states, in our DFT code, 5 runs (72 atoms): 29 to 181 s each on 8 vCPUs (AMD EPYC, Intel Xeon).", "r²SCAN single point of a reference in our DFT code, 2 runs (1 to 2 atoms): 4 to 10 s each on 8 vCPUs (AMD EPYC, Intel Xeon)."]}